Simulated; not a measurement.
{"formula": "LaOs4Sb12", "space_group": "Im-3", "property": "sound speeds, the Debye temperature, and rough estimates of the thermal conductivity", "method": {"name": "Christoffel's equation for sound, starting from the crystal as relaxed in PBE", "program": "dft", "run_in": "PBE", "by_quantity": ["Debye temperature, longitudinal speed of sound, transverse speed of sound: PBE, from the elastic constants"], "in_general": "The elastic constants, from strained cells in the ground state's own method, give the speeds and the Debye temperature. Cahill's model gives the conductivity of a glass, and Slack's formula a rough one for the crystal, with no scattering calculated and the anharmonicity guessed from Poisson's ratio. In our test on 51 measured crystals, with r²SCAN's elastic constants, Slack's was typically off by a factor of 2.6, either way. The ground state's own program gives the stresses. Our own scripts fit the elastic constants to them, and apply the published formulas."}, "structure": {"cell": {"a": 9.427}, "sites": [["La", "2a", 0, 0, 0], ["Os", "8c", 0.25, 0.25, 0.25], ["Sb", "24g", 0, 0.1573, 0.3397]], "relaxed_in": "PBE", "starting_structure": "a calculated one from the Materials Project"}, "values": {"longitudinal_sound_speed_of_a_polycrystal_in_km/s": 4.28, "shear_sound_speed_of_a_polycrystal_in_km/s": 2.4, "Debye_mean_of_the_sound_speeds_in_km/s": 2.65, "highest_sound_speed_in_any_direction_in_km/s": 4.64, "lowest_sound_speed_in_any_direction_in_km/s": 2.13, "acoustic_impedance_of_a_polycrystal_in_MRayl": 40.1, "Debye_temperature_from_the_elastic_constants_in_K": 271, "least_lattice_thermal_conductivity_at_300_K_by_Cahill's_model_in_W/(m_K)": 0.56, "lattice_thermal_conductivity_at_300_K_by_Slack's_formula_in_W/(m_K)": null}, "notes_on_the_results": {"notes": ["Sound, from the elastic constants by the DFT code's PBE: in a polycrystal 4.28 km/s lengthwise and 2.40 in shear, from a bulk modulus of 99.8 GPa, a shear modulus of 53.8 GPa and a density of 9.36 g/cm³. Its acoustic impedance is 40.1 MRayl.", "The three waves' speeds in km/s are 4.64, 2.13 and 2.13 along a. Over all directions they range from 2.13 to 4.64.", "Debye temperature: 271 K, from a mean speed of 2.65 km/s, which is over the single crystal's directions and weights the slowest waves most.", "Cahill's model gives 0.56 W/(m K) at 300 K for the conductivity that its lattice would have as a glass, which is roughly the least that it could have.", "In PBE it is a metal, whose electrons carry and scatter heat, so Slack's estimate is left out."]}, "run_times": {"this_calculation": ["PBE relaxation in a fixed cell for the elastic constants, 2 runs (17 atoms, 9×9×9 k-mesh, 5 steps): 5.0 to 7.3 min each on 16 vCPUs (Intel Xeon)."]}}